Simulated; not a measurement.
{"formula": "TlH2Cl3", "space_group": "C2/c", "property": "refractive index and optical absorption", "method": {"name": "r²SCAN with spin–orbit coupling, by independent particles, with the shift that would give HSE06's gap without the coupling, and without excitons, local fields or phonons", "program": "dft", "known_error": "In our tests it missed 15 measured gaps of compounds of Tl, Pb or Bi by 0.4 eV on average, mostly too low, and eight refractive indices were 4% too high."}, "notes": ["Each transition is smeared by 0.1 eV, which limits how well an onset is placed.", "In our tests on five halides of Tl or Pb, HSE06's gap with the coupling was 0.4 to 1.0 eV narrower than the measured one.", "The remaining notes are on the crystal's structure and ground state.", "Without spin–orbit coupling, the gap in r²SCAN of a halide of Tl or Pb is typically about 10% too narrow.", "With spin–orbit coupling a gap in r²SCAN is usually too narrow, so it needn't be nearer the real one than the gap without."], "caution": "The crystal's structure or ground state is in some doubt; see the notes after the results.", "values": {"refractive_index_at_long_wavelengths": 1.82, "electronic_permittivity": 3.31, "refractive_index_at_589_nm": 1.86, "refractive_index_at_589_nm_by_polarisation": {"at 40° from c": 1.78, "at 17° from a": 1.9, "along b": 1.9}, "birefringence_at_long_wavelengths": 0.115, "birefringence_at_589_nm": 0.121, "abbe_number": 27, "onset_of_direct_absorption_at_1_per_μm_eV": 5.18, "onset_above_band_gap_eV": 0.18, "onset_of_direct_absorption_at_10_per_μm_eV": 5.23, "direct_absorption_at_589_nm_per_μm": 0, "efficiency_of_an_ideal_solar_cell_0.5_μm_thick_by_direct_absorption_percent": 0.0}, "structure": {"cell": {"a": 11.044, "b": 7.788, "c": 6.975, "beta": 113.88}, "sites": [["Tl", "4e", 0, 0.2225, 0.25], ["H", "8f", 0.1264, 0.3321, 0.733], ["Cl", "4e", 0, 0.8263, 0.25], ["Cl", "8f", 0.2021, 0.5542, 0.183]], "relaxed_in": "r²SCAN", "starting_structure": "a calculated one from the Alexandria database"}, "ground_state": {"method": "r²SCAN", "program": "dft", "energy_above_hull_meV_per_atom": 5, "magnetic_order": "none"}, "notes_on_the_results": {"notes": ["Every transition is moved up by 0.56 eV, which without the coupling would make the least direct gap 5.65 eV, as in HSE06. The coupling narrows r²SCAN's least direct gap by 0.47 eV, to 4.62 eV, which the shift makes 5.18 eV. It narrows r²SCAN's band gap by 0.41 eV, and the same change turns the 5.41 eV in HSE06 into 5.00 eV.", "All polarisations reach 1 per μm together, at 5.18 eV.", "Up to 12 eV, the mean ε₂, smoothed by 0.1 eV, has peaks of 3.3 at 5.8 eV, 4.5 at 7.3 eV and 5.0 at 8.6 eV.", "Without the coupling, by the same functional and shift, absorption would reach 1 per μm at 5.65 eV, which is 0.24 eV above its band gap of 5.41 eV; the spread between polarisations would be 0.08 eV; the index at 589 nm would be 1.85; the Abbe number would be 29.9; a film's efficiency would be 0.0%.", "The remaining notes are on the crystal's structure and ground state.", "The crystal's relaxation moved far from the starting structure."]}, "run_times": {"this_property": ["r²SCAN single point, 2 runs (12 atoms): 6 s (36 k-points) and 16 s (144 k-points) on 4 vCPUs (Intel Xeon).", "HSE06 single point with band energies (12 atoms, 3×3×3 k-mesh, bands at 6 k-points): 9 s on 16 vCPUs (AMD EPYC).", "r²SCAN+SOC single point with band energies (12 atoms, 36 k-points, with a search for the band edges over many further k-points): 8 s on 16 vCPUs (AMD EPYC).", "r²SCAN+SOC single point with independent-particle optics (12 atoms, 48 k-points, 1,296-point k-mesh for the optics, 176 bands): 4.0 min on 16 vCPUs (AMD EPYC).", "r²SCAN single point with independent-particle optics (12 atoms, 48 k-points, 1,296-point k-mesh for the optics, 88 bands): 33 s on 16 vCPUs (AMD EPYC).", "r²SCAN single point with independent-particle optics (12 atoms, 60 k-points, 88 bands, k·p interpolation between the k-points): 30 s on 4 vCPUs (AMD EPYC).", "Together these used 81 vCPU-minutes."]}}